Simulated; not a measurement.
{"formula": "KZnF3", "space_group": "Pm-3m", "property": "the elastic constants, and the bulk, shear and Young's moduli", "method": {"name": "small strains, starting from the crystal as relaxed in PBE+D3", "program": "our DFT code", "run_in": "PBE+D3", "as_run": ["Our DFT code strained the relaxed crystal, in PBE+D3."], "in_general": "The cell is strained slightly along each independent direction, its atoms are relaxed, and the elastic constants are read from the stresses, in the ground state's own method and magnetic order. The moduli are Hill's means for a dense polycrystal at 0 K. They say how a perfect crystal gives at first, and nothing of when it yields or breaks. Our DFT code, VASP or ABINIT gives the forces and stresses, and our own scripts fit the constants to them. Outside our DFT code they also relax the atoms, and they correct VASP's stress for its cutoff."}, "notes": ["Our DFT code strained the relaxed crystal, in PBE+D3."], "values": {"bulk_modulus_in_GPa": 74, "shear_modulus_in_GPa": 35, "Young's_modulus_in_GPa": 91}, "structure": {"cell": {"a": 4.096}, "sites": [["K", "1a", 0, 0, 0], ["Zn", "1b", 0.5, 0.5, 0.5], ["F", "3c", 0, 0.5, 0.5]], "relaxed_in": "PBE+D3", "starting_structure": "a measured one from the Crystallography Open Database"}, "notes_on_the_results": {"notes": ["Elastic constants in GPa (atoms relaxed under strains of about 1%): C₁₁ = 126, C₁₂ = 48.6, C₄₄ = 32.8.", "A polycrystal, by Hill's mean: bulk modulus 74.3 GPa, shear modulus 35.0 GPa, Young's modulus 90.7 GPa, Poisson's ratio 0.30."]}, "run_times": {"this_calculation": ["Our DFT code, PBE+D3 relaxation in a fixed cell for the elastic constants, 2 runs (5 atoms, 256 k-points, 1 step): 2 to 3 s each on 4 vCPUs."]}}